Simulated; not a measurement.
{"formula": "Fr2NpCl6", "space_group": "Fm-3m", "property": "refractive index and optical absorption", "method": {"name": "r²SCAN+rVV10 by independent particles, moved to HSE06's gap, without excitons, local fields, phonons or spin–orbit coupling", "program": "dft", "known_error": "We have no test on magnets, and in our tests on 54 other crystals with direct gaps over 1.2 eV, it missed the refractive index measured below the gap by 3% on average."}, "notes": ["Spin–orbit coupling, which is left out, splits a partly filled f shell, and may change the gap and this spectrum markedly.", "The onsets share the error of HSE06's gap. We have no test on such magnets, and in our tests on four magnetic dioxides of actinides HSE06 missed the measured gap by 0.3 eV on average.", "The remaining notes are on the crystal's structure and ground state.", "Nearly all the compounds of Fr from which the hull is built are copies of like elements' compounds, so a missing competing phase is likelier than usual.", "A partly filled 5f shell has several states in r²SCAN, and a calculation can end in one that is up to 0.1 eV per atom above the lowest, with another gap and another ranking of the magnetic orders.", "The ground state's moments on neptunium are the spins alone, without the orbital moments that spin–orbit coupling brings. The real moments on neptunium, and their order, may be quite different, or they may vanish.", "r²SCAN puts the filled 5f levels of neptunium too high and the empty ones too low, so the real gap may be much wider than r²SCAN's, as it was by 1.5 to 2 eV in our tests of three dioxides.", "With spin–orbit coupling a gap in r²SCAN+rVV10 is usually too narrow, so it needn't be nearer the real one than the gap without.", "r²SCAN+rVV10 can choose the wrong magnetic order, or give one to a crystal that really has none."], "caution": "Some of these results are doubtful; see the notes after them.", "structure": {"cell": {"a": 10.615}, "sites": [["Fr", "8c", 0.25, 0.25, 0.25], ["Np", "4a", 0, 0, 0], ["Cl", "24e", 0.2455, 0, 0]], "relaxed_in": "r²SCAN+rVV10", "starting_structure": "a guess, made by putting other elements into another crystal's structure, with its cell estimated from like compounds, by learned potentials and a fit to DFT's volumes"}, "values": {"refractive_index_at_long_wavelengths": 1.73, "electronic_permittivity": 2.99, "refractive_index_at_589_nm": 1.75, "abbe_number": 41, "onset_of_direct_absorption_at_1_per_μm_eV": 3.83, "onset_above_band_gap_eV": 0.16, "onset_of_direct_absorption_at_10_per_μm_eV": 5.12, "direct_absorption_at_589_nm_per_μm": 0, "efficiency_of_an_ideal_solar_cell_0.5_μm_thick_by_direct_absorption_percent": 0.2}, "ground_state": {"method": "r²SCAN+rVV10", "program": "dft", "energy_above_hull_meV_per_atom": 0, "magnetic_order": "ferromagnetic", "kind_of_order_is_decided_in_this_method": false}, "notes_on_the_results": {"notes": ["Every transition is moved up by 1.86 eV, which makes the least direct gap 3.66 eV, as in HSE06. That is also its band gap.", "The transition across r²SCAN+rVV10's least direct gap, at L, is forbidden or nearly so: its Kane energy 2|p|²/m is under 0.01 eV. The first transition at that point whose mean Kane energy is 1 eV or more lies 2.97 eV higher.", "Up to 11 eV, the mean ε₂, smoothed by 0.1 eV, has peaks of 0.74 at 5.2 eV, 3.4 at 6.7 eV and 3.1 at 8.9 eV.", "The shift exceeds the gap that it corrects, so the strength of the absorption near the edge is uncertain. Where that absorption is strong, the index is uncertain too, even at long wavelengths. In a magnet one shift for all transitions is crude, and those within an ion's own shell, which colour many such crystals, are missing. With Np, spin–orbit coupling could lower the edge by anything from almost nothing to about 1.2 eV, and no value from this spectrum is corrected for that. If p, d or f levels of Np form a band edge, spin–orbit coupling mixes them, which can brighten a weak or forbidden transition, though not one that parity forbids. r²SCAN+rVV10 misplaces the f levels of Np, so the transitions from or to them are unreliable.", "The remaining notes are on the crystal's structure and ground state.", "The magnetic order is undecided, since the lowest states are too close to rank with confidence.", "The gap depends on the order: in r²SCAN+rVV10 and on the same k-points, another state, with opposed spins and no net moment, has a gap that is 0.09 eV wider."]}, "run_times": {"this_property": ["HSE06 single point with band energies, 2 runs (9 atoms, 3×3×3 k-mesh, bands at 3 k-points, spin-polarised): 4.0 to 4.5 min each on 16 vCPUs (Intel Xeon).", "PBEsol+U single point, 3 runs (9 atoms, 2×2×2 k-mesh, spin-polarised): 14 to 18 s each on 4 vCPUs (Intel Xeon), summing to 47 s.", "PBEsol+U search for the lowest filling of the orbitals (9 atoms, 2×2×2 k-mesh, spin-polarised, light settings): 98 s on 4 vCPUs (Intel Xeon).", "r²SCAN+rVV10 single point with independent-particle optics, 2 runs (9 atoms, 128 k-points, spin-polarised): 87 s (1 k-point for the optics, 31 empty bands) and 18 min (64 empty bands, k·p interpolation between the k-points) on 4 vCPUs (Intel Xeon).", "Together these used 3.8 vCPU-hours."]}}